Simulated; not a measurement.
{"formula": "Na3Cr2PaTe6", "space_group": "C2/m", "property": "plasma frequency and Fermi velocity", "method": {"name": "r²SCAN+rVV10", "program": "The DFT code and BoltzTraP2 26.3.1", "known_error": "In our tests on 28 metals, its plasma frequencies missed the measured ones by 13% in the median and were mostly too high, most of all in the magnets Fe and FeSn, at 1.7 and 2.6 times the measured."}, "notes": ["BoltzTraP2 interpolated the bands from 10814 irreducible k-points. The sums over the Fermi surface are at 300 K, without spin–orbit coupling. The plasma frequency is Drude's, unscreened. All electrons are taken to have one mean free path λ, which isn't calculated. Correlations that make electrons heavier are left out.", "In reality an actinide's 5f bands are much changed by spin–orbit coupling and by correlation, which are left out, so these figures are only a rough guide wherever those bands reach the Fermi level.", "These are the figures of the magnetic order that is given, and can change much with that order.", "The remaining notes are on the crystal's structure and ground state.", "Few compounds of Pa have been made, so a missing competing phase is likelier than usual.", "A partly filled 5f shell has several states in r²SCAN, and a calculation can end in one that is up to 0.1 eV per atom above the lowest, with another gap and another ranking of the magnetic orders. In our tests, r²SCAN's volumes for metals with moments on uranium, plutonium or americium ran from 6% too small to 15% too large.", "The ground state's moments on protactinium are the spins alone, without the orbital moments that spin–orbit coupling brings. The real moments on protactinium, and their order, may be quite different, and in many such metals they vanish.", "DFT can miss strong correlation in the 5f bands of protactinium, so the real states at the Fermi level may be quite different.", "r²SCAN+rVV10 can give a metal moments that are too large, or that the real one lacks, and can choose the wrong order.", "r²SCAN puts the magnetic metals Cr, Fe and Co too low in energy beside many of their compounds, so this crystal's energy above the hull may be too high."], "caution": "Some of these results are doubtful; see the notes after them.", "values": {"plasma_frequency_eV": 1.2, "rms_fermi_velocity_1e5_m_per_s": 2.39, "resistivity_times_mean_free_path_1e-16_ohm_m2": 86.6, "lowest_plasma_frequency_eV": 0.4, "highest_plasma_frequency_eV": 1.48, "resistivity_times_mean_free_path_along_best_axis_1e-16_ohm_m2": 57.9, "resistivity_times_mean_free_path_along_worst_axis_1e-16_ohm_m2": 651, "spin_polarisation_of_current_percent": 100}, "structure": {"cell": {"a": 7.254, "b": 12.531, "c": 7.815, "beta": 108.01}, "sites": [["Na", "2a", 0, 0, 0], ["Na", "4g", 0, 0.3408, 0], ["Cr", "4h", 0, 0.1677, 0.5], ["Pa", "2d", 0, 0.5, 0.5], ["Te", "4i", 0.2201, 0, 0.7179], ["Te", "8j", 0.2494, 0.3241, 0.7215]], "relaxed_in": "r²SCAN+rVV10", "starting_structure": "a calculated one from the Alexandria database"}, "ground_state": {"method": "r²SCAN+rVV10", "program": "dft", "energy_above_hull_meV_per_atom": 40, "magnetic_order": "ferromagnetic", "kind_of_order_is_decided_in_this_method": false}, "notes_on_the_results": {"notes": ["The plasma frequency is 1.48 eV at 2° from a, 1.42 along b and 0.40 at 2° from the normal to the ab plane, with a root mean square of 1.20.", "The resistivity times λ is 57.9 × 10⁻¹⁶ Ω m² along a, 63.1 along b and 651 normal to the ab plane, with a harmonic mean of 86.6.", "The mean plasma frequency is 1.20 eV for the majority spin and 0.00 eV for the minority spin, which add in squares. In these sums the two spins have 0.27 and 0.00 states per eV and atom. With one relaxation time, the current's spin polarisation is 100%, in favour of the majority spin.", "In this method it has few carriers, whose number rests on a slight overlap of the bands, so these figures are only rough.", "The remaining notes are on the crystal's structure and ground state.", "The magnetic order is undecided, since the lowest states are too close to rank with confidence."]}, "run_times": {"this_property": ["r²SCAN+rVV10 single point with band energies, 31 runs (12 atoms, 288 k-points, spin-polarised): from 39 s (bands at 320 k-points) to 3.5 min (bands at 721 k-points) on 16 vCPUs, summing to 66 min.", "BoltzTraP2, band interpolation and Boltzmann transport, 4 runs (12 atoms, 5 bands): from 3 s (504 irreducible k-points) to 8 s (1,379 irreducible k-points) on 4 vCPUs (Intel Xeon), summing to 19 s.", "BoltzTraP2, band interpolation and Boltzmann transport, 2 runs (12 atoms, 5 bands): 41 s (4,044 irreducible k-points) and 5.5 min (10,814 irreducible k-points) on 32 vCPUs (AMD EPYC).", "Together these used 21 vCPU-hours."]}}